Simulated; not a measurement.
{"property": "core-level binding energies and their shifts (XPS)", "surface": "Cu(100), with half a layer of Cl in fourfold hollows (c(2×2))", "species": "The face's own top atoms, with nothing added.", "structure_from": "r²SCAN+rVV10 in our DFT code relaxed it.", "slab": "The slab was cut from the bulk crystal, with 4 atomic layers. The lowest 2 are held at the bulk's places. Here its cell has 64 Cu and 8 Cl in all, on 1.01 nm².", "definition": "A binding energy is the energy that takes one electron out of that atom's core shell, with the other electrons relaxed and the nuclei held, as in the main line of an X-ray photoelectron spectrum (XPS). It counts from the Fermi level. For a shift from a gas, the clean face's work function is added. A shift is this line less the other, so that a positive one is a higher binding energy. Its initial-state part is the change in the depth of the shell's Kohn–Sham level without a hole, and its final-state part is the rest, which is negative where the hole is better screened. Satellites, multiplets and vibrations are left out.", "method": "Plane-wave PAW DFT in VASP 6.6.1, in r²SCAN, RPBE and PBEsol, all on that one structure, with a cutoff of 450 eV, real-space projectors, Gaussian smearing of 0.15 eV, a shifted 4×4 mesh, and the Coulomb kernel cut off across the vacuum. The PAW files are Cu and Cl_GW. Each energy is the difference of two self-consistent total energies, with and without the hole (ΔSCF). The hole is spherical and has no spin, and the rest of the core is frozen. The runs have no spin. The electron goes to the Fermi level. Our own classical correction, for a charge and its mirror image with the calculated dipole, takes out the repulsion of the hole's periodic images. Charges are Bader's, from critic2, and count the hole's own. They're only a rough guide to a shift, since a hole makes its atom's basin swell, and the border between two atoms of one element moves easily. A bond here is a distance within about 0.4 Å of the sum of two covalent radii.", "scale": "The calculation gives only differences, so each functional is made to match one measured line of each element, which no shift depends on: Cl 2p3/2 at 207.39 eV in HCl gas (as given by Beach, 1985); Cu 2p3/2 at 932.7 eV from the Fermi level in copper (as given by the X-Ray Data Booklet).", "known_errors": "Our lab check was on faces of metals, clean and with atoms or small molecules. r²SCAN missed 19 measured shifts of the substrate's own top atoms by 0.07 eV on average, or 20% of their mean size (RPBE by 0.06 eV and PBEsol by 0.06 eV), and by 0.1 at most, and had the right sign in 15 of the 15 of 0.2 eV or more. It missed 34 binding energies by 0.20 eV on average, or 0.05% (RPBE by 0.26 eV and PBEsol by 0.27 eV), and by 0.7 at most. In a change of those from one species or surface to another it missed by 0.29 eV, or 23% of the changes' mean size. That met our own marks. On the molecules by which we chose the PAW files, r²SCAN's shifts differed on average from those of all-electron PySCF, whose whole core relaxes, by 0.09 eV for Cl (3%; 7 molecules; 0.03 eV in the final-state part alone) and 0.09 eV for Cu (16%; 3 molecules; 0.10 eV in the final-state part alone). In tests on Al, Cu or Ru, a line moved by 0.02 eV on average and 0.07 at most with the holes twice as far apart, at the same coverage (6 holes, in PBEsol); by 0.01 eV on average and 0.02 at most with a finer k-mesh (6 holes, in PBEsol); by 0.04 eV on average and 0.14 at most with a cutoff of 600 eV and exact projectors (6 holes, in r²SCAN). At the top of a tall species the holes' distance moved one by 0.11 eV. No thicker slab of a metal was tested. A line also depends on its structure: bonds 0.02 Å shorter moved one molecule's Hf 4f by 0.22 eV.", "substrate": {"about": "Its own lines are of a hole in a supercell of 64 atoms of the bulk crystal, at the slab's calculated lattice. The scales' crystals have lattices of their own, so even a pure metal's line can differ a little from the one that sets its scale.", "binding_energy_eV": {"Cu 2p3/2": {"r²SCAN": 932.8, "RPBE": 932.81, "PBEsol": 932.81}}, "clean_face's_work_function_eV": {"r²SCAN": 5.37, "RPBE": 5.09, "PBEsol": 5.27}}, "lines": [{"line": "Cl 2p3/2", "atom": "Cl1", "which_is": "Cl bonded to 4 Cu", "atoms_like_it_with_itself": 8, "bond_lengths_ang": {"Cu": [2.43, 2.43, 2.43, 2.43]}, "height_over_the_clean_face's_outermost_heavy_atom_ang": 0.0, "binding_energy_eV": {"r²SCAN": 198.42, "RPBE": 198.48, "PBEsol": 198.52}, "in_r²SCAN": {"bader_charge_without_and_with_the_hole_e": [-0.53, -0.02], "correction_for_the_hole's_images_already_included_eV": -0.01}}, {"line": "Cu 2p3/2", "atom": "Cu2", "which_is": "Cu bonded to 2 Cl and 8 Cu", "atoms_like_it_with_itself": 16, "bond_lengths_ang": {"Cl": [2.43, 2.43], "Cu": "2.52 to 2.52"}, "height_over_the_clean_face's_outermost_heavy_atom_ang": -1.7, "binding_energy_eV": {"r²SCAN": 932.45, "RPBE": 932.45, "PBEsol": 932.46}, "shifts": [{"from": "the substrate's own line", "eV": {"r²SCAN": -0.35, "RPBE": -0.36, "PBEsol": -0.35}, "initial-state_part_in_r²SCAN_eV": -0.67, "final-state_part_in_r²SCAN_eV": 0.32}], "in_r²SCAN": {"bader_charge_without_and_with_the_hole_e": [0.25, 0.76], "correction_for_the_hole's_images_already_included_eV": 0.0}}, {"line": "Cu 2p3/2", "atom": "Cu3", "which_is": "Cu bonded to 12 Cu", "atoms_like_it_with_itself": 16, "bond_lengths_ang": {"Cu": "2.52 to 2.53"}, "height_over_the_clean_face's_outermost_heavy_atom_ang": -3.4, "binding_energy_eV": {"r²SCAN": 932.73, "RPBE": 932.74, "PBEsol": 932.74}, "shifts": [{"from": "the substrate's own line", "eV": {"r²SCAN": -0.07, "RPBE": -0.07, "PBEsol": -0.07}, "initial-state_part_in_r²SCAN_eV": -0.08, "final-state_part_in_r²SCAN_eV": 0.01}], "in_r²SCAN": {"bader_charge_without_and_with_the_hole_e": [0.01, 0.54], "correction_for_the_hole's_images_already_included_eV": 0.0}}], "agreement_of_the_functionals": {"shifts_whose_sign_they_agree_on": 1, "shifts_whose_sign_they_disagree_on": 0, "other_shifts_within_0.1_eV_of_zero_in_one_or_more": 1, "their_mean_span": "0.01 eV, or 3% of the shifts' mean size"}, "structure": {"about": "In Å, with z along the outward normal. The atoms with lines are numbered, and the slab's nearest atoms follow.", "cell_ang": [[10.07, 0.0, 0.0], [0.0, 10.07, 0.0], [0.0, 0.0, 18.0]], "atoms": ["Cl1 0.00 0.00 0.00", "Cu2 -1.26 -1.26 -1.65", "Cu3 2.52 0.00 -3.44", "Cu -1.26 1.26 -1.65", "Cu 1.26 -1.26 -1.65", "Cu 1.26 1.26 -1.65", "Cl -2.52 -2.51 0.00", "Cu 1.26 -1.26 -5.23", "Cu 1.26 1.26 -5.23", "Cu 3.78 -1.26 -5.23", "Cu 3.78 1.26 -5.23", "Cu 2.52 -2.52 -3.43", "Cu 2.52 2.52 -3.43", "Cu 5.04 0.00 -3.43", "Cu -2.52 -2.52 -3.43", "Cu -2.52 0.00 -3.44", "Cu 0.00 -2.52 -3.44", "Cu 0.00 0.00 -3.43", "Cu 3.77 -1.26 -1.65", "Cu 3.77 1.26 -1.65", "Cu -3.78 -1.26 -1.65", "Cu -1.26 -3.78 -1.65", "Cu 5.03 -2.52 -3.44", "Cu 5.04 2.52 -3.44", "Cu 0.00 2.52 -3.44", "Cu -3.78 1.26 -1.65", "Cu -3.78 -3.78 -1.65"]}, "run_times": ["the ground state of a slab in VASP, in PBEsol and then RPBE and then r²SCAN (72 atoms): 2,014 s on 16 vCPUs (Intel Xeon).", "a core hole of a slab in VASP, in PBEsol and then RPBE and then r²SCAN, 3 runs (72 atoms): 1,172 to 2,222 s each on 16 vCPUs (AMD EPYC, Intel Xeon).", "the ground state of a crystal in VASP, in PBEsol and then RPBE and then r²SCAN (64 atoms): 2,565 s on 16 vCPUs (Intel Xeon).", "a core hole of a crystal in VASP, in PBEsol and then RPBE and then r²SCAN (64 atoms): 1,435 s on 16 vCPUs (AMD EPYC)."]}